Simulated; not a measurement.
{"formula": "Pt5AuZn6", "space_group": "Cmmm", "property": "plasma frequency and Fermi velocity", "method": {"name": "r²SCAN", "program": "The DFT code and BoltzTraP2 26.3.1", "known_error": "In our tests on 28 metals, its plasma frequencies missed the measured ones by 13% in the median and were mostly too high, most of all in the magnets Fe and FeSn, at 1.7 and 2.6 times the measured."}, "notes": ["BoltzTraP2 interpolated the bands from 1367 irreducible k-points. The sums over the Fermi surface are at 300 K, without spin–orbit coupling. The plasma frequency is Drude's, unscreened. All electrons are taken to have one mean free path λ, which isn't calculated. Correlations that make electrons heavier are left out."], "values": {"plasma_frequency_eV": 7.07, "rms_fermi_velocity_1e5_m_per_s": 12.0, "resistivity_times_mean_free_path_1e-16_ohm_m2": 12.2, "lowest_plasma_frequency_eV": 6.09, "highest_plasma_frequency_eV": 8.55, "resistivity_times_mean_free_path_along_best_axis_1e-16_ohm_m2": 8.35, "resistivity_times_mean_free_path_along_worst_axis_1e-16_ohm_m2": 16.0}, "structure": {"cell": {"a": 4.02, "b": 12.056, "c": 7.118}, "sites": [["Pt", "2a", 0, 0, 0], ["Pt", "4i", 0, 0.334, 0], ["Pt", "4j", 0, 0.3338, 0.5], ["Au", "2d", 0, 0, 0.5], ["Zn", "4l", 0, 0.5, 0.2432], ["Zn", "8n", 0, 0.1695, 0.246]], "relaxed_in": "r²SCAN", "starting_structure": "a calculated one from the Alexandria database"}, "ground_state": {"method": "r²SCAN", "program": "dft", "energy_above_hull_meV_per_atom": 1, "magnetic_order": "none"}, "notes_on_the_results": {"notes": ["The plasma frequency is 8.55 eV along c, 6.29 along b and 6.09 along a, with a root mean square of 7.07. On their own k-mesh, these sums have 0.19 states per eV and atom at the Fermi level.", "The resistivity times λ is 8.35 × 10⁻¹⁶ Ω m² along c, 15.8 along b and 16.0 along a, with a harmonic mean of 12.2."]}, "run_times": {"this_property": ["r²SCAN single point with band energies, 8 runs (12 atoms, 300 k-points): from 10 s (bands at 88 k-points) to 27 s (bands at 683 k-points) on 16 vCPUs (AMD EPYC), summing to 2.8 min.", "BoltzTraP2, band interpolation and Boltzmann transport, 4 runs (12 atoms, 6 bands): from 13 s (551 irreducible k-points) to 37 s (204 irreducible k-points) on 4 vCPUs (Intel Xeon), summing to 83 s.", "Together these used 50 vCPU-minutes."]}}